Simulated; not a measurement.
{"material": "P6/mmm SrAg₅(0001) on P6₃/mmc Ti₃Al(0001)", "family": "joints between two conductors", "design": {"substrate": "Ti3Al", "film": "SrAg5", "fit": 1}, "method": "One abrupt interface between two stoichiometric slabs in vacuum, at 0 K, with the film strained to the substrate. Indices are on the axes of each space group's standard setting. Each crystal was relaxed beforehand in r²SCAN+rVV10 in VASP. The learned potential PET-MAD ranked its faces and endings, and with D3 chose the arrangement, and but for magnetic metals and some other magnets set the film's thinning and inner displacements and each slab's far face, which DFT holds as they are. r²SCAN+rVV10 in our DFT code (PAW, 480 eV, dipole correction) relaxed up to 6 Å on each side of the interface, and the same atoms of each slab alone, for up to three pairs of endings. The values are those of the pair with the highest work of separation less the cost of its two cuts, which is the potential's less what the bare slabs gain in DFT.", "check_against_measurements": {"summary": "The works were compared with published values for 30 pairs. The 6 pairs of solid elements, whose values rest on estimated surface energies, were 0.27 J/m² off (root mean square), but the 24 of a metal on a carbide, nitride or boride, mostly measured as liquid drops and then raised by 28% (the median by which the solid metals' calculated surface energies exceed their liquids' measured surface tensions), were 1.3 J/m² too high on average, and their differences hardly beat predicting none (1.15 against 1.26 J/m²). The work functions of 41 faces, nearly all of elements, were 0.31 eV off, and 0.11 eV too low on average. Works between other compounds, and the distance, are unchecked. About a fifth of the library was added after this comparison: most of its magnets, ordered alloys and semimetals, every crystal of over 24 atoms, and those with Pr, Nd or a noble gas.", "properties": {"work of separation": {"bar": "missed, with an error in a change of 1.18 J/m², against a bar of 0.45 and 1.44 for predicting no change", "least_change_taken_as_resolved": "1.45 J/m²"}, "contact potential": {"bar": "missed, with an error in a change of 0.41 eV, against a bar of 0.30 and 0.82 for predicting no change", "least_change_taken_as_resolved": "0.45 eV"}}}, "warnings": ["Nothing tests how far the two crystals would react in time, or whether this interface could be grown. Other faces, endings or oxygen contents can give very different values."], "substrate": {"formula": "Ti3Al", "space_group": "P6_3/mmc", "lattice_lengths_A": [5.74, 5.74, 4.624], "face": "(0001)", "cells_in_the_ending": 1, "outer_planes_before_relaxing": "Ti₃Al, Ti₃Al at 2.3 Å", "on_the_relaxed_bare_face": "each element's outermost atom lies at a depth of 0.0 Å for Al and 0.1 Å for Ti", "bare_work_function_eV": 4.36}, "film": {"formula": "SrAg5", "space_group": "P6/mmm", "lattice_lengths_A": [5.697, 5.697, 4.548], "face": "(0001)", "cells_in_the_ending": 1, "outer_planes_before_relaxing": "Ag₃, SrAg₂ at 2.3 Å", "on_the_relaxed_bare_face": "each element's outermost atom lies at a depth of 0.0 Å for Ag and 2.1 Å for Sr", "note": "The lattice lengths are the unstrained crystal's, and the bare levels the strained film's.", "bare_work_function_eV": 4.16}, "fit": "1 cell of SrAg₅(0001) on 1 of Ti₃Al(0001), with [2-1-10] along [11-20], in 28.5 Å² and 38 atoms; the film is strained by +0.8% and +0.8% in the plane and −0.5% along its normal", "values": {"work_of_separation_J_per_m2": 2.8, "shortest_distance_across_A": 2.76, "contact_potential_eV": -0.2}, "standard_errors": {}, "definitions": {"work_of_separation_J_per_m2": "The energy to part the interface into two relaxed slabs, with the film still strained.", "shortest_distance_across_A": "The shortest distance between an atom of the substrate and one of the film.", "contact_potential_eV": "The film's work function less the substrate's, on the bare faces that join."}, "search": ["the learned potential PET-MAD, with D3's dispersion, relaxed 32 placings of 2 pairs of endings, and has a work of separation of 2.92 J/m² for this one", "Ti₃Al ends, before relaxing and in one cell of its face, in Ti₃Al, Ti₃Al at 2.3 Å", "SrAg₅ ends, before relaxing and in one cell of its face, in Ag₃, SrAg₂ at 2.3 Å"], "other_endings": ["in the same DFT with SrAg₅ ending in SrAg₂, Ag₃ at 2.3 Å, which ranks 0.21 J/m² behind: contact potential −0.70 eV and work of separation 2.59 J/m², with a bare work function of 3.65 eV for SrAg₅ and Ag–Ti nearest across (its joined cell's furthest atom, of Sr, moved 0.47 Å)"], "bonding": "shortest distance across 2.76 Å (Ag–Al, the film's atom first); contacts within 1.17 times their covalent radii and 0.7 Å of both atoms' shortest: Ag–Al 7.0 per nm² at 2.76 Å, Ag–Ti 24.5 per nm² at 2.83–2.90 Å", "structure": {"cell_A": [[5.74, 0.0, 0.0], [-2.87, 4.971, 0.0], [0.0, 0.0, 36.0]], "symbols": "Ti Ti Ti Al Ti Ti Ti Al Ti Ti Ti Al Ti Ti Ti Al Ti Ti Ti Al Sr Ag Ag Ag Ag Ag Sr Ag Ag Ag Ag Ag Sr Ag Ag Ag Ag Ag", "substrate_atoms": 20, "positions_from_the_learned_potential_A": [[1.52, 0.87, 6.68], [2.87, 3.21, 6.67], [4.21, 0.88, 6.67], [-0.0, 3.31, 6.57], [1.42, 4.13, 8.9], [0.0, 1.68, 8.9], [-1.41, 4.13, 8.9], [2.87, 1.66, 8.95], [1.46, 0.85, 11.24], [2.87, 3.28, 11.24], [4.28, 0.85, 11.24], [-0.0, 3.31, 11.24], [1.41, 4.13, 13.56], [0.0, 1.68, 13.58], [-1.4, 4.13, 13.56], [2.87, 1.66, 13.53], [1.46, 0.84, 15.78], [2.87, 3.28, 15.77], [4.27, 0.85, 15.79], [-0.0, 3.34, 15.87], [2.89, 0.0, 29.19], [2.88, 3.32, 29.43], [0.01, 1.66, 29.43], [-2.86, 4.97, 27.14], [-1.42, 2.48, 27.14], [1.45, 2.49, 27.14], [2.88, 0.0, 24.87], [2.88, 3.31, 24.87], [0.01, 1.66, 24.87], [-2.86, 4.97, 22.61], [-1.42, 2.49, 22.62], [1.45, 2.49, 22.62], [2.88, 0.02, 20.08], [2.88, 3.31, 20.37], [0.01, 1.67, 20.37], [2.87, 4.97, 18.12], [-1.43, 2.49, 18.09], [1.45, 2.48, 18.09]], "relaxed_positions_A": [[1.52, 0.87, 6.68], [2.87, 3.21, 6.67], [4.21, 0.88, 6.67], [-0.0, 3.31, 6.57], [1.42, 4.13, 8.9], [0.0, 1.68, 8.9], [-1.41, 4.13, 8.9], [2.87, 1.66, 8.95], [1.46, 0.85, 11.24], [2.87, 3.28, 11.24], [4.28, 0.85, 11.24], [0.0, 3.31, 11.24], [1.4, 4.13, 13.57], [0.0, 1.68, 13.59], [-1.4, 4.13, 13.57], [2.87, 1.66, 13.53], [1.48, 0.84, 15.81], [2.87, 3.29, 15.77], [4.27, 0.84, 15.8], [0.0, 3.33, 15.87], [2.88, 0.02, 29.19], [2.87, 3.34, 29.43], [0.01, 1.68, 29.42], [-2.87, 4.99, 27.14], [-1.43, 2.5, 27.13], [1.44, 2.5, 27.13], [2.88, 0.02, 24.86], [2.88, 3.33, 24.86], [0.01, 1.68, 24.86], [-2.87, 4.98, 22.6], [-1.43, 2.49, 22.63], [1.44, 2.49, 22.62], [2.88, 0.03, 20.05], [2.89, 3.31, 20.38], [-0.0, 1.7, 20.38], [2.87, 4.99, 18.11], [-1.43, 2.51, 18.08], [1.45, 2.51, 18.08]], "largest_force_eV_per_A": 0.028}, "run_times": ["structure search with the learned potential PET-MAD and D3 (38 atoms): 127 s on 16 vCPUs (AMD EPYC).", "r²SCAN+rVV10 relaxation of a slab in our DFT code, 5 runs (18 to 38 atoms): 27 to 85 s each on 16 vCPUs (AMD EPYC, Intel Xeon).", "r²SCAN+rVV10 single point of a slab in our DFT code, 5 runs (18 to 38 atoms): 22 to 129 s each on 16 vCPUs (AMD EPYC, Intel Xeon)."]}